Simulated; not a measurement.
{"film": "amorphous In–Ga–Zn oxide (In:Ga:Zn = 3:2:1)", "defect": "an oxygen vacancy", "method": "Plane-wave PAW DFT in VASP 6.6.1, with the potentials In_d, Ga_d_GW, Zn, O and H, at 450 eV, in a periodic amorphous cell of about 72 metal atoms, made self-consistent at the one k-point (¼, ¼, ¼). Each run begins with a rough one in PBEsol, which in a charged cell gives a BRMIX warning, as it starts from neutral atoms. Every run is a single point at a structure that r²SCAN relaxed in our DFT code, in a cell that a learned potential had quenched. A defect's structure is a minimum from a search about one site. It needn't be the lowest there, nor its charge the stable one. The cell has one defect for about 100 O, and a uniform background cancels any charge. Its O are matched to the perfect film's by the least movement, which also names any vacant site, and a distance from the defect is from the nearest of that site and its H. r²SCAN and LAK are meta-GGAs, and HSE06 is a screened hybrid. A quadrupole coupling, as NMR sees it, is C_Q = eQV_zz/h, where V_zz is the largest principal value in size of the electric field gradient at the nucleus, with the atoms at rest and no spin. η is that tensor's asymmetry, from 0 to 1, and near 1 the sign of C_Q means little. Q is 2.85783 for ²H, −25.58 for ¹⁷O, 772 for ¹¹⁵In, 107 for ⁷¹Ga and 122 for ⁶⁷Zn, in mb (Pyykkö, Mol. Phys. 116, 1328, 2018), the last good to 8%. The cores are frozen, so their polarisation is left out. The atoms described are any H, any hydroxyl's O, the nearest metal to any H on metal and, where electrons are trapped, the nearby metal or pair of metals whose spheres gain most s electrons in r²SCAN. Beside an H, those must also match the metals that hold the electrons in our DFT code. If that leaves no O or no metal, the most changed one is added, which is that within 4 Å whose 1s level the defect moves most, up or down. In, Ga and Zn count as bonded to O within 2.65, 2.35 and 2.5 Å, and to H within 2.45, 2.2 and 2.25, and H to O within 1.3.", "film's_making": "The film is modelled by 8 cubic, periodic and stoichiometric cells of 174 atoms, with no surface and no hydrogen of their own. A learned potential cooled each from a melt, at 10 K/ps from 1,900 to 700 K, at no pressure. r²SCAN relaxed the cells to zero pressure, though a cube keeps a shear stress of about 1 GPa, and aged them: it put a vacancy (neutral, and +2) or a proton at each O, or a hydride beside each metal atom, relaxed, undid that and relaxed again, and kept any form that was over 0.04 eV lower with no O–O or metal–metal bond. A wider search can still find lower ones. A sputtered or ALD film isn't made so, and its structure may differ.", "known_errors": "Against PySCF's r²SCAN with all electrons in 11 small molecules, the gradients at In, Ga and Zn were on average 10 to 12% too small with the usual potentials, and 2 to 4% with semicore ones, which free the next s and p shells. With either they were about 4% too small at O, and 3% too large at H. In four cells of amorphous InGaZnO₄, semicore potentials raised In's by 10%, Ga's by 9% and Zn's by 4%. No value here is corrected for that. In five defects' cells with the usual potentials, a cutoff of 600 eV or four k-points moved an element's in r²SCAN by under 1% on average. No larger cell was tried, and no second code has repeated a film.", "lab_check": "Against seven measured couplings of Zn, Ga and O in crystalline oxides and hydroxides, r²SCAN's median miss was 20%, which misses our bar of 15%, LAK's 20% and HSE06's 18%. r²SCAN's were 20 to 26% too small at three Ga, 43% at the one Zn, and up to 17% too large at three O. With semicore potentials, which we tried afterwards, its median miss was 18%. We found none at In or H, or in a film.", "series": "Quadrupole couplings: oxygen vacancies in amorphous In–Ga–Zn oxide (In:Ga:Zn = 3:2:1)", "cell": {"name": "cell 4, site 166", "atoms_with_no_defect": "In36 Ga24 Zn12 O102", "side_Å": 13.03, "film's_density_g/cm³": 6.15}, "charge": "0", "metals_about_the_vacant_site_in_the_perfect_film": "In3Ga", "atoms_within_4_Å_of_the_defect_or_described_below,_by_their_numbers_in_this_cell,_xyz_in_Å": "the vacant site: 0.00 0.00 0.00; Ga 39: 0.18 1.58 0.00; In 13: 1.50 -1.10 -0.68; O 73: -0.58 -2.31 -0.39; In 33: -1.76 -1.46 1.16; O 167: -2.56 -0.23 -0.29; In 16: -1.57 -0.61 -2.03; O 107: 0.47 2.06 1.80; O 110: 0.51 -1.02 -2.68; O 102: 2.27 -1.53 1.26; O 134: -1.35 2.74 -0.19; O 153: -0.76 1.34 -2.66; O 101: 1.12 2.88 -1.04; O 149: -0.42 -2.22 2.77; In 4: -0.91 1.37 3.24; O 89: -2.15 -0.38 2.93; O 142: 3.37 -0.48 -1.65; In 30: 1.66 -1.44 3.25; Ga 54: 0.59 0.45 -3.90", "nuclei": [{"nucleus": "¹⁷O of atom 167", "is": "the most changed O within 4 Å", "neighbours_(and_how_many_O_each_metal_has)": "In at 2.04 Å (6 O), In at 2.07 Å (5 O), In at 2.12 Å (6 O)", "from_the_defect_Å": 2.58, "in_the_perfect_film": "In at 2.03 Å (7 O), In at 2.07 Å (6 O), In at 2.07 Å (6 O)", "moved_from_there_Å": 0.18, "in_the_perfect_film_in_r²SCAN": {"C_Q_MHz": 5.51, "η": 0.22}, "C_Q_MHz": {"r²SCAN": 5.04, "LAK": 4.62, "HSE06": 5.33}, "η": {"r²SCAN": 0.12, "LAK": 0.12, "HSE06": 0.12}}, {"nucleus": "⁷¹Ga of atom 39", "is": "a metal with a share of the trapped electrons", "neighbours": "O at 1.88, 1.91 and 1.93 Å; nearest metal In at 2.96 Å", "from_the_defect_Å": 1.59, "in_the_perfect_film": "O at 1.82, 1.83, 1.85 and 1.86 Å; nearest metal In at 2.90 Å", "moved_from_there_Å": 0.3, "s_electrons_gained_in_r²SCAN": 0.09, "in_the_perfect_film_in_r²SCAN": {"C_Q_MHz": -16.1, "η": 0.69}, "C_Q_MHz": {"r²SCAN": 16.2, "LAK": -17.5, "HSE06": 16.6}, "η": {"r²SCAN": 0.97, "LAK": 0.94, "HSE06": 0.98}}, {"nucleus": "¹¹⁵In of atom 13", "is": "a metal with a share of the trapped electrons", "neighbours": "O at 2.13, 2.20, 2.23, 2.23 and 2.42 Å; nearest metal Ga at 3.07 Å", "from_the_defect_Å": 1.98, "in_the_perfect_film": "O at 2.10, 2.14, 2.15, 2.21, 2.22 and 2.34 Å; nearest metal In at 3.25 Å", "moved_from_there_Å": 0.28, "s_electrons_gained_in_r²SCAN": 0.06, "in_the_perfect_film_in_r²SCAN": {"C_Q_MHz": 183, "η": 0.36}, "C_Q_MHz": {"r²SCAN": 146, "LAK": 151, "HSE06": 157}, "η": {"r²SCAN": 0.09, "LAK": 0.02, "HSE06": 0.03}}], "other_atoms_within_4_Å": {"columns": "the atom (and its neighbours), its distance from the defect in Å, C_Q in MHz in the perfect film in r²SCAN, the same here in r²SCAN, LAK and HSE06, and η here in r²SCAN", "rows": ["O 73 (In3Ga) 2.41 -3.16 -3.55 -3.37 -3.65 0.86", "In 33 (5 O, was 6 O) 2.56 217 208 206 217 0.75", "In 16 (6 O, was 7 O) 2.64 -281 -270 -268 -285 0.66", "O 107 (InGa2) 2.77 4.81 5.52 5.13 5.72 0.19", "O 110 (In3Ga) 2.91 1.93 1.53 1.42 1.58 0.52", "O 102 (In2Ga) 3.01 5.84 6.04 5.50 6.32 0.37", "O 134 (In2Ga) 3.06 5.66 6.12 5.71 6.36 0.54", "O 153 (In3Ga) 3.08 -2.58 -2.28 -2.21 -2.39 0.71", "O 101 (In2GaZn) 3.26 -2.06 -1.96 -1.84 -1.97 0.66", "O 149 (In3Ga) 3.57 -2.31 -2.40 -2.35 -2.46 0.31", "In 4 (6 O) 3.64 -183 -179 -179 -190 0.53", "O 89 (In2Ga2) 3.66 1.86 1.81 1.78 1.86 0.19", "O 142 (In3) 3.79 5.48 5.42 5.05 5.66 0.22", "In 30 (5 O) 3.93 -262 -275 -273 -291 0.58", "Ga 54 (5 O) 3.97 -14.0 -13.8 -13.9 -14.5 0.88"]}, "run_times": ["r²SCAN ground state, with core levels and field gradients, in VASP, 2 runs (173 to 174 atoms): 511 to 548 s each on 16 vCPUs (AMD EPYC, Intel Xeon).", "LAK ground state, with core levels and field gradients, in VASP (173 atoms): 892 s on 16 vCPUs (AMD EPYC).", "HSE06 ground state, with core levels and field gradients, in VASP (173 atoms): 2,943 s on 16 vCPUs (Intel Xeon)."]}